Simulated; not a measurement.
{"series": "Selective deposition: a molecule's loss from a layer of SiMe₃(NEt₂) [(diethylamino)trimethylsilane] on each surface, by heat", "what_changes": "the surface", "about": "These values are gathered from the members' own records, and the series may have further members that aren't given here. A pair of members is compared in the methods that have both. The methods disagree on it if two put it in opposite orders, each by more than any stated margin, and it's otherwise too close to tell if one is within that margin. Signs are counted likewise. A percentage is null where the mean size is within the margin. Agreement between methods doesn't show that they're right.", "quantities": [{"quantity": "the energy of the fastest reaction's top, from the reactants, in eV", "methods_and_checks": ["Each member is the first loss from one small, full layer, of a molecule from its better-held half (or of the nearest pairs, for a disulfide). A molecule's going back as it came is left out of the losses by heat. Which sorts were searched depends on what lies near those molecules, such as a proton of the face's, so a difference between members may be their packings' doing. A lower path, or another reaction altogether, may exist. Plane-wave PAW DFT on slabs in the DFT code. Learned potentials proposed the structures, r²SCAN+rVV10 converged them, and any other method is a single point on those. Energies have no zero-point terms. The fastest of the searched reactions is taken for each member, by transition-state theory at 250 °C and 10 Pa, so its sort can change along the series. No rate can exceed the gas's collisions with a site. A star marks what is bound to the surface, and an amorphous face is one small patch, whose sites may not be typical. A product can fall back until its by-product leaves, or until a further step uses it up, which is assumed to take a second. An H atom that splits off an arriving molecule on a metal is assumed not to return. This method's transition states missed our check against measurements: r²SCAN+rVV10 put 18 of 19, mostly of small molecules on silicon and metals, lower against the gas than experiments do, and was off by 0.38 eV on average (76% of their mean size, or 3.7 decades in a rate at 250 °C), and rev-vdW-DF2 by 0.30 eV (59%). A second check judged r²SCAN+rVV10's mean errors by pass marks that we fixed beforehand. Its measurements are mostly of small molecules, and its desorptions mostly of weakly bound ones, near 200 K. The 55 free-energy barriers to desorption from metals were 22% off, mostly too high, which passes, but is no better than guessing one value for all (rev-vdW-DF2 was 30% off, mostly too low, and misses). Without Au and Ag r²SCAN+rVV10's error is 32%, which would miss. The 31 on bare oxides and graphite were 18% off, which passes (rev-vdW-DF2 was 29% off, and misses). The 20 prefactors of desorption were 1.5 decades off, mostly too high, which only just passes, but is no better than guessing one value for all. The 16 free-energy barriers to a first reaction on metals were 26% off, mostly too low, which misses (rev-vdW-DF2 was 26% off, mostly too low, and misses). The 14 free-energy barriers to a layer's decomposition on metals were 51% off, mostly too high, which misses, and is no better than guessing one value for all (rev-vdW-DF2 was 50% off, and misses). The worst was four times too high, in a perfect layer that left its fragments no free site, and 3 more layers gave no value. The 10 chances that a precursor reacts at a collision were 4.2 decades off, too high in 8, which misses, and is no better than guessing one value for all (rev-vdW-DF2 was 4.0 decades off, too high in 8, and misses). About half of those references are our estimates from the dose that saturates a face, whereas the calculation is for its best site. The 12 chances that H₂ or CH₄ reacts at a collision with a metal were 1.6 decades off, too high in 12, which passes (rev-vdW-DF2 was 1.0 decades off, too high in 10, and passes). The 43 full layers' densities were 27% off, which misses. On metals the outcome was right for 42 of 43 molecules that react on heating, and 18 of 27 that leave whole, which misses. Another 5 of its slowest cases hadn't ended. No rate was checked for a precursor of Mo, Ru or Hf, on a native oxide, or for any precursor on a layer. These are calculated steps on ideal slabs, and no forecast of whether or where a film grows, even where the methods agree. A rule that we built on such steps called 22 of 50 published cases of selective deposition rightly (44%), where always saying “no selectivity” gets 25."], "members": [{"member": "amorphous Al₂O₃ with 7.2 OH per nm²", "note": "C₃H₉OSi* + H* → C₃H₁₀OSi. In r²SCAN+rVV10 its products lie 0.95 eV above that top, which can matter more to its rate.", "r²SCAN+rVV10": 0.47, "rev-vdW-DF2": 0.38, "optB88-vdW": 0.4, "HSE06-D3(BJ)": 0.49, "ωB97M-V": 0.55}, {"member": "amorphous HfO₂ with 6.7 OH per nm²", "note": "C₃H₉OSi* + H* → C₃H₁₀OSi. In r²SCAN+rVV10 its products lie 0.79 eV above that top, which can matter more to its rate. The layer is crowded, in that its weakest molecule gains 0.3 eV less than a lone one in r²SCAN+rVV10. Any one molecule's loss can relieve that, so a fast loss may only thin the layer.", "r²SCAN+rVV10": 1.25, "rev-vdW-DF2": 1.17, "optB88-vdW": 1.19, "HSE06-D3(BJ)": 1.25, "ωB97M-V": 1.29}, {"member": "amorphous SiO₂ with 4.1 OH per nm²", "note": "C₃H₉OSi* + H* → C₃H₁₀OSi. Its top has no imaginary vibration among the atoms that were moved, so it's very flat, or needs more of the face to move. In r²SCAN+rVV10 its products lie 0.67 eV above that top, which can matter more to its rate. The step C₃H₉OSi* + H* → C₃H₁₀OSi uses up a cell's 2 remaining acidic H, so by itself it can take at most 2 of its 4 molecules, and only thins the layer. The layer is crowded, in that its weakest molecule gains 0.4 eV less than a lone one in r²SCAN+rVV10. Any one molecule's loss can relieve that, so a fast loss may only thin the layer.", "r²SCAN+rVV10": 1.49, "rev-vdW-DF2": 1.4, "optB88-vdW": 1.47, "HSE06-D3(BJ)": 1.59, "ωB97M-V": 1.52}, {"member": "bare Mo(110)", "note": "C₃H₉Si* → CH₃* + C₂H₆Si*. Its cell is the wider one. In C₃H₉Si* → CH₃* + C₂H₆Si* nothing was followed to the gas. Its products lie where the path ended, which may be far above their lowest places. So the molecule may decompose nearly as fast as it crosses that top. Only the scission of one of each molecule's Si–C bonds was searched. Its other bonds may part far sooner.", "r²SCAN+rVV10": 0.46, "rev-vdW-DF2": 0.45, "optB88-vdW": 0.48}, {"member": "bare Ru(0001)", "note": "C₇H₁₈NSi* → CH₂* + C₆H₁₆NSi*. Its cell is the wider one. In C₇H₁₈NSi* → CH₂* + C₆H₁₆NSi* nothing was followed to the gas. Its products lie where the path ended, which may be far above their lowest places. So the molecule may decompose nearly as fast as it crosses that top. Only the scission of one of each molecule's Si–C bonds was searched. Its other bonds may part far sooner.", "r²SCAN+rVV10": 0.26, "rev-vdW-DF2": 0.25, "optB88-vdW": 0.35}, {"member": "bare W(110)", "note": "C₇H₁₈NSi* → CH₂* + C₆H₁₆NSi*. Its cell is the wider one. In C₇H₁₈NSi* → CH₂* + C₆H₁₆NSi* nothing was followed to the gas. Its products lie where the path ended, which may be far above their lowest places. So the molecule may decompose nearly as fast as it crosses that top. Only the scission of one of each molecule's Si–C bonds was searched. Its other bonds may part far sooner.", "r²SCAN+rVV10": 0.14, "rev-vdW-DF2": 0.06, "optB88-vdW": 0.08}], "agreement": {"margin": 0.03, "all methods": {"on_each_member's_sign": {"agree": 6, "disagree": 0}, "on_each_pair's_order": {"agree": 14, "disagree": 0, "too_close_to_tell": 1}}, "rev-vdW-DF2 against r²SCAN+rVV10": {"on_each_member's_sign": {"agree": 6, "disagree": 0}, "on_each_pair's_order": {"agree": 14, "disagree": 0, "too_close_to_tell": 1}, "mean_difference": -0.06, "mean_absolute_difference_as_percent_of_the_mean_size": 8.8, "mean_absolute_difference_in_changes_between_members_as_percent_of_their_mean_size": 6.6}, "optB88-vdW against r²SCAN+rVV10": {"on_each_member's_sign": {"agree": 6, "disagree": 0}, "on_each_pair's_order": {"agree": 14, "disagree": 0, "too_close_to_tell": 1}, "mean_difference": -0.0167, "mean_absolute_difference_as_percent_of_the_mean_size": 7.9, "mean_absolute_difference_in_changes_between_members_as_percent_of_their_mean_size": 11.1}, "HSE06-D3(BJ) against r²SCAN+rVV10": {"on_each_member's_sign": {"agree": 3, "disagree": 0}, "on_each_pair's_order": {"agree": 3, "disagree": 0}, "mean_difference": 0.04, "mean_absolute_difference_as_percent_of_the_mean_size": 3.7, "mean_absolute_difference_in_changes_between_members_as_percent_of_their_mean_size": 9.8}, "ωB97M-V against r²SCAN+rVV10": {"on_each_member's_sign": {"agree": 3, "disagree": 0}, "on_each_pair's_order": {"agree": 3, "disagree": 0}, "mean_difference": 0.05, "mean_absolute_difference_as_percent_of_the_mean_size": 4.7, "mean_absolute_difference_in_changes_between_members_as_percent_of_their_mean_size": 4.9}}}, {"quantity": "the fastest reaction's effective free-energy barrier G at 250 °C, in eV, such that its rate for a site is (kT/h) exp(−G/kT)", "methods_and_checks": ["Each member is the first loss from one small, full layer, of a molecule from its better-held half (or of the nearest pairs, for a disulfide). A molecule's going back as it came is left out of the losses by heat. Which sorts were searched depends on what lies near those molecules, such as a proton of the face's, so a difference between members may be their packings' doing. A lower path, or another reaction altogether, may exist. Plane-wave PAW DFT on slabs in the DFT code. Learned potentials proposed the structures, r²SCAN+rVV10 converged them, and any other method is a single point on those. Energies have no zero-point terms. The fastest of the searched reactions is taken for each member, by transition-state theory at 250 °C and 10 Pa, so its sort can change along the series. No rate can exceed the gas's collisions with a site. A star marks what is bound to the surface, and an amorphous face is one small patch, whose sites may not be typical. A product can fall back until its by-product leaves, or until a further step uses it up, which is assumed to take a second. An H atom that splits off an arriving molecule on a metal is assumed not to return. This method's transition states missed our check against measurements: r²SCAN+rVV10 put 18 of 19, mostly of small molecules on silicon and metals, lower against the gas than experiments do, and was off by 0.38 eV on average (76% of their mean size, or 3.7 decades in a rate at 250 °C), and rev-vdW-DF2 by 0.30 eV (59%). A second check judged r²SCAN+rVV10's mean errors by pass marks that we fixed beforehand. Its measurements are mostly of small molecules, and its desorptions mostly of weakly bound ones, near 200 K. The 55 free-energy barriers to desorption from metals were 22% off, mostly too high, which passes, but is no better than guessing one value for all (rev-vdW-DF2 was 30% off, mostly too low, and misses). Without Au and Ag r²SCAN+rVV10's error is 32%, which would miss. The 31 on bare oxides and graphite were 18% off, which passes (rev-vdW-DF2 was 29% off, and misses). The 20 prefactors of desorption were 1.5 decades off, mostly too high, which only just passes, but is no better than guessing one value for all. The 16 free-energy barriers to a first reaction on metals were 26% off, mostly too low, which misses (rev-vdW-DF2 was 26% off, mostly too low, and misses). The 14 free-energy barriers to a layer's decomposition on metals were 51% off, mostly too high, which misses, and is no better than guessing one value for all (rev-vdW-DF2 was 50% off, and misses). The worst was four times too high, in a perfect layer that left its fragments no free site, and 3 more layers gave no value. The 10 chances that a precursor reacts at a collision were 4.2 decades off, too high in 8, which misses, and is no better than guessing one value for all (rev-vdW-DF2 was 4.0 decades off, too high in 8, and misses). About half of those references are our estimates from the dose that saturates a face, whereas the calculation is for its best site. The 12 chances that H₂ or CH₄ reacts at a collision with a metal were 1.6 decades off, too high in 12, which passes (rev-vdW-DF2 was 1.0 decades off, too high in 10, and passes). The 43 full layers' densities were 27% off, which misses. On metals the outcome was right for 42 of 43 molecules that react on heating, and 18 of 27 that leave whole, which misses. Another 5 of its slowest cases hadn't ended. No rate was checked for a precursor of Mo, Ru or Hf, on a native oxide, or for any precursor on a layer. These are calculated steps on ideal slabs, and no forecast of whether or where a film grows, even where the methods agree. A rule that we built on such steps called 22 of 50 published cases of selective deposition rightly (44%), where always saying “no selectivity” gets 25."], "members": [{"member": "amorphous Al₂O₃ with 7.2 OH per nm²", "note": "C₃H₉OSi* + H* → C₃H₁₀OSi. In r²SCAN+rVV10 its products lie 0.95 eV above that top, which can matter more to its rate. In r²SCAN+rVV10 that rate is 10^6.2 s⁻¹.", "r²SCAN+rVV10": 0.71, "rev-vdW-DF2": 0.47, "optB88-vdW": 0.7, "HSE06-D3(BJ)": 0.82, "ωB97M-V": 0.78}, {"member": "amorphous HfO₂ with 6.7 OH per nm²", "note": "C₃H₉OSi* + H* → C₃H₁₀OSi. In r²SCAN+rVV10 its products lie 0.79 eV above that top, which can matter more to its rate. In r²SCAN+rVV10 that rate is 10^0.5 s⁻¹. The layer is crowded, in that its weakest molecule gains 0.3 eV less than a lone one in r²SCAN+rVV10. Any one molecule's loss can relieve that, so a fast loss may only thin the layer.", "r²SCAN+rVV10": 1.3, "rev-vdW-DF2": 1.1, "optB88-vdW": 1.32, "HSE06-D3(BJ)": 1.36, "ωB97M-V": 1.31}, {"member": "amorphous SiO₂ with 4.1 OH per nm²", "note": "C₃H₉OSi* + H* → C₃H₁₀OSi. Its top has no imaginary vibration among the atoms that were moved, so it's very flat, or needs more of the face to move. In r²SCAN+rVV10 its products lie 0.67 eV above that top, which can matter more to its rate. In r²SCAN+rVV10 that rate is 10^-1.4 s⁻¹. The step C₃H₉OSi* + H* → C₃H₁₀OSi uses up a cell's 2 remaining acidic H, so by itself it can take at most 2 of its 4 molecules, and only thins the layer. The layer is crowded, in that its weakest molecule gains 0.4 eV less than a lone one in r²SCAN+rVV10. Any one molecule's loss can relieve that, so a fast loss may only thin the layer.", "r²SCAN+rVV10": 1.5, "rev-vdW-DF2": 1.4, "optB88-vdW": 1.5, "HSE06-D3(BJ)": 1.61, "ωB97M-V": 1.53}, {"member": "bare Mo(110)", "note": "C₃H₉Si* → CH₃* + C₂H₆Si*. No value is given, since a reaction is crossed far faster than any lasts, so that the rate would rest on what happens next. Its cell is the wider one. In C₃H₉Si* → CH₃* + C₂H₆Si* nothing was followed to the gas. Its products lie where the path ended, which may be far above their lowest places. So the molecule may decompose nearly as fast as it crosses that top. Only the scission of one of each molecule's Si–C bonds was searched. Its other bonds may part far sooner."}, {"member": "bare Ru(0001)", "note": "C₇H₁₈NSi* → CH₂* + C₆H₁₆NSi*. No value is given, since a reaction is crossed far faster than any lasts, so that the rate would rest on what happens next. Its cell is the wider one. In C₇H₁₈NSi* → CH₂* + C₆H₁₆NSi* nothing was followed to the gas. Its products lie where the path ended, which may be far above their lowest places. So the molecule may decompose nearly as fast as it crosses that top. Only the scission of one of each molecule's Si–C bonds was searched. Its other bonds may part far sooner."}, {"member": "bare W(110)", "note": "C₇H₁₈NSi* → CH₂* + C₆H₁₆NSi*. No value is given, since a reaction is crossed far faster than any lasts, so that the rate would rest on what happens next. Its cell is the wider one. In C₇H₁₈NSi* → CH₂* + C₆H₁₆NSi* nothing was followed to the gas. Its products lie where the path ended, which may be far above their lowest places. So the molecule may decompose nearly as fast as it crosses that top. Only the scission of one of each molecule's Si–C bonds was searched. Its other bonds may part far sooner."}], "agreement": {"margin": 0.05, "all methods": {"on_each_member's_sign": {"agree": 3, "disagree": 0}, "on_each_pair's_order": {"agree": 3, "disagree": 0}}, "rev-vdW-DF2 against r²SCAN+rVV10": {"on_each_member's_sign": {"agree": 3, "disagree": 0}, "on_each_pair's_order": {"agree": 3, "disagree": 0}, "mean_difference": -0.18, "mean_absolute_difference_as_percent_of_the_mean_size": 15.4, "mean_absolute_difference_in_changes_between_members_as_percent_of_their_mean_size": 17.7}, "optB88-vdW against r²SCAN+rVV10": {"on_each_member's_sign": {"agree": 3, "disagree": 0}, "on_each_pair's_order": {"agree": 3, "disagree": 0}, "mean_difference": 0.00333, "mean_absolute_difference_as_percent_of_the_mean_size": 0.9, "mean_absolute_difference_in_changes_between_members_as_percent_of_their_mean_size": 3.8}, "HSE06-D3(BJ) against r²SCAN+rVV10": {"on_each_member's_sign": {"agree": 3, "disagree": 0}, "on_each_pair's_order": {"agree": 3, "disagree": 0}, "mean_difference": 0.0933, "mean_absolute_difference_as_percent_of_the_mean_size": 8.0, "mean_absolute_difference_in_changes_between_members_as_percent_of_their_mean_size": 6.3}, "ωB97M-V against r²SCAN+rVV10": {"on_each_member's_sign": {"agree": 3, "disagree": 0}, "on_each_pair's_order": {"agree": 3, "disagree": 0}, "mean_difference": 0.0367, "mean_absolute_difference_as_percent_of_the_mean_size": 3.1, "mean_absolute_difference_in_changes_between_members_as_percent_of_their_mean_size": 7.6}}}]}